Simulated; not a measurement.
{"guest": "B", "face": "MnP-type RhSi(011)", "about": "B in place of Rh, from the face inwards. That bears on whether it gathers at the face of a growing film of RhSi, or is buried in it. The face was cut from the crystal with a = 5.57, b = 3.11, c = 6.39 Å, with Si outermost.", "method": "Plane-wave PAW DFT in VASP 6.6.1, with its usual datasets at 450 eV. rev-vdW-DF2 made the structures, from the proposals of the learned potential PET-MAD. RPBE, BEEF-vdW and r²SCAN+rVV10 are single points on those, with all lengths scaled to each one's own lattice. The face is an ideal one, in a small cell with no other defect, and energies are electronic unless they say otherwise. The slab is Rh32Si32, 9.8 Å thick with its lowest 20 atoms held, in a cell of 0.79 nm² by 23.6 Å. Its k-mesh is 3×3 for structures and 4×4 shifted for energies, which are extrapolated from a Gaussian smearing of 0.2 eV, and have a dipole correction. The slab's runs have no spin, and each state was tested for a magnet from one start in rev-vdW-DF2. Against rev-vdW-DF2's, lengths are +0.8% in RPBE, +0.5% in BEEF-vdW, -0.5% in r²SCAN+rVV10. The guest is counted from BH3 less 3/2 H2, in the gas, and the atom that it replaces from solid Rh, which needn't be in equilibrium with this compound.", "search": "One Rh atom was replaced in each of 3 of its planes. At each site, PET-MAD relaxed 32 starts up to 1.5 Å off the site, and DFT the lowest one or two that stayed within 2.4 Å of it and left the other atoms on theirs. Any structure in which whole planes of the film had slid was set aside, even if lower, since these values are for the unfaulted film. The guest may be lower between the atoms, on top of the face, or where a neighbour has filled the site, none of which is sought here, and nor is any barrier.", "known_errors": ["Our check against measurements, mostly quoted ones, had only lone atoms in pure metals, with no halogen and only two on a lattice site. It added the interstitials' zero-point energies. For the deepest H's energy against the enthalpy of solution in the bulk, in 14 cases (H), rev-vdW-DF2 was off by a mean 0.11 eV (24% of their mean size), and by 21% in the changes between them, which met our mark. The first figure is 42% in RPBE, 52% in BEEF-vdW and 23% in r²SCAN+rVV10. For the face's state against the deepest, beside the enthalpy of segregation, in 15 cases (C, S, Si and H), rev-vdW-DF2 was off by a mean 0.29 eV (23% of their mean size), and by 56% in the changes between them, which missed our mark. The first figure is 25% in RPBE, 25% in BEEF-vdW and 30% in r²SCAN+rVV10. Those on a lattice site were off by 0.70 eV (50%) and 0.75 eV (79%), against measurements that we had marked beforehand as weak.", "In random samples, the differences between a case's states and tops moved by a mean 0.01 eV (1% of their mean size) and at most 0.10 eV, in 174 cases, with two more k-points each way in rev-vdW-DF2. Lone atoms' formation energies then moved by a mean 0.01 eV (1% of their mean size) and at most 0.14 eV, in 171 cases. The Bader charges' grid wasn't tested.", "Our DFT code, a second code with its own datasets, differed on the energies between states and tops by a mean 0.02 eV (1% of their mean size) and at most 0.14 eV, in 122 cases, and in r²SCAN+rVV10 by a mean 0.02 eV (1% of their mean size) and at most 0.15 eV, in 122 cases. It didn't repeat the formation energies.", "On lattice sites, a larger slab moved those differences in rev-vdW-DF2 by a mean 0.11 eV (13% of their mean size) and at most 0.53 eV, in 18 cases, and the formation energies by a mean 0.09 eV (5% of their mean size) and at most 0.59 eV, in 20 cases.", "Between the atoms, a larger slab moved those differences in rev-vdW-DF2 by a mean 0.08 eV (4% of their mean size) and at most 0.37 eV, in 9 cases, and the formation energies by a mean 0.05 eV (4% of their mean size) and at most 0.20 eV, in 9 cases.", "With three times the starts, on the same potential, 1 of 119 states and 1 of 15 tops were new or over 0.05 eV lower."], "sites": [{"site_under_the_outermost_atoms_Å": 0.5, "the_guest_lies": "beside or over the vacancy, rather than in it", "formation_energy_eV": {"rev-vdW-DF2": 1.82, "RPBE": 2.13, "BEEF-vdW": 2.02, "r²SCAN+rVV10": 2.08, "range": "0.31 eV, 15% of their mean size", "signs": "agree"}, "energy_over_that_at_3.3_Å_eV": {"rev-vdW-DF2": -0.55, "RPBE": -0.49, "BEEF-vdW": -0.64, "r²SCAN+rVV10": -0.6, "range": "0.15 eV, 26% of their mean size", "signs": "agree"}, "in_rev-vdW-DF2": {"move_off_the_site_Å": 1.97, "height_over_the_clean_face's_outermost_atoms_Å": -2.11, "nearest_neighbours_Å": {"Si": [2.06, 2.08, 2.21, 2.27], "Rh": [2.19, 2.23, 2.35]}, "bader_charge_e": -0.8, "largest_move_of_a_film_atom_Å": 0.2, "it_and_its_neighbours_Å": "B 0.00 0.00 -2.11; Si 1.46 -1.26 -1.38; Si -1.09 1.51 -1.19; Rh 1.29 1.12 -0.74; Si -0.93 -1.98 -2.42; Rh -1.94 0.11 -3.20; Si 0.26 -0.36 -4.33; Rh 0.12 1.96 -3.41"}}, {"site_under_the_outermost_atoms_Å": 0.8, "the_guest_lies": "beside or over the vacancy, rather than in it", "formation_energy_eV": {"rev-vdW-DF2": 1.77, "RPBE": 2.11, "BEEF-vdW": 2.1, "r²SCAN+rVV10": 2.09, "range": "0.34 eV, 17% of their mean size", "signs": "agree"}, "energy_over_that_at_3.3_Å_eV": {"rev-vdW-DF2": -0.61, "RPBE": -0.52, "BEEF-vdW": -0.56, "r²SCAN+rVV10": -0.6, "range": "0.09 eV, 16% of their mean size", "signs": "agree"}, "in_rev-vdW-DF2": {"move_off_the_site_Å": 1.43, "height_over_the_clean_face's_outermost_atoms_Å": -1.89, "nearest_neighbours_Å": {"Si": [2.05, 2.12], "Rh": [2.15, 2.2, 2.23]}, "bader_charge_e": -0.45, "largest_move_of_a_film_atom_Å": 0.23, "it_and_its_neighbours_Å": "B 0.00 0.00 -1.89; Si -1.40 1.38 -1.31; Si 1.98 -0.49 -1.31; Rh -1.49 0.15 -3.43; Rh 0.81 -1.64 -3.11; Rh 0.91 1.59 -0.63"}}, {"site_under_the_outermost_atoms_Å": 3.3, "the_guest_lies": "beside or over the vacancy, rather than in it", "formation_energy_eV": {"rev-vdW-DF2": 2.37, "RPBE": 2.63, "BEEF-vdW": 2.66, "r²SCAN+rVV10": 2.69, "range": "0.32 eV, 12% of their mean size", "signs": "agree"}, "in_rev-vdW-DF2": {"move_off_the_site_Å": 1.5, "height_over_the_clean_face's_outermost_atoms_Å": -2.6, "nearest_neighbours_Å": {"Si": [2.08, 2.09, 2.1], "Rh": [2.09, 2.15]}, "bader_charge_e": -0.75, "largest_move_of_a_film_atom_Å": 0.29, "it_and_its_neighbours_Å": "B 0.00 0.00 -2.60; Si 0.78 -0.98 -4.26; Si 1.94 0.79 -2.69; Rh -1.52 -1.23 -3.35; Si -1.49 -0.15 -1.13; Rh 0.79 0.28 -0.62"}}], "run_times": ["rev-vdW-DF2 single points on a crystal at several volumes in VASP, 2 runs (1 to 8 atoms): 361 to 872 s each on 16 vCPUs (AMD EPYC).", "RPBE single points on a crystal at several volumes in VASP, 2 runs (1 to 8 atoms): 28 to 295 s each on 16 vCPUs (AMD EPYC, Intel Xeon).", "BEEF-vdW single points on a crystal at several volumes in VASP, 2 runs (1 to 8 atoms): 242 to 846 s each on 16 vCPUs (AMD EPYC, Intel Xeon).", "r²SCAN+rVV10 single points on a crystal at several volumes in VASP, 2 runs (1 to 8 atoms): 82 to 819 s each on 16 vCPUs (AMD EPYC).", "a search with the learned potential PET-MAD, 4 runs (64 atoms): 43 to 93 s each on 16 vCPUs (AMD EPYC, Intel Xeon).", "rev-vdW-DF2 relaxation of a slab in VASP, with the learned potential PET-MAD choosing the steps, 8 runs (64 atoms): 727 to 1,496 s each on 16 vCPUs (AMD EPYC, Intel Xeon).", "rev-vdW-DF2 single point on a slab in VASP, with Bader's charges by critic2, 5 runs (64 atoms): 536 to 765 s each on 16 vCPUs (AMD EPYC, Intel Xeon).", "RPBE, BEEF-vdW and r²SCAN+rVV10 single points on a slab in VASP, 4 runs (64 atoms): 2,163 to 3,041 s each on 16 vCPUs (AMD EPYC).", "rev-vdW-DF2 test for spin in VASP, 4 runs (64 atoms): 1,634 to 1,912 s each on 16 vCPUs (AMD EPYC, Intel Xeon).", "rev-vdW-DF2 relaxation of a molecule, and its single points in four functionals, in VASP, 2 runs (2 to 4 atoms): 132 to 462 s each on 16 vCPUs (AMD EPYC)."]}